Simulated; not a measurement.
{"formula": "Ca2Ta2O7", "space_group": "Cmc2_1", "property": "surface energy and band edges", "of": {"face": "(0 1 0)", "termination": "CaO, with O at 0.35 Å beneath it as cut"}, "method": {"name": "r²SCAN on a slab, with HSE06 for the band edges that are marked so", "program": "dft", "known_error": "In our tests on ten faces, ionisation energies were on average 0.4 eV off in HSE06 and 0.8 in r²SCAN, and up to 1.1 and 1.7 too low (MgO), and seven faces' affinities 0.3 and 0.4 eV off on average, and up to 0.9 and 1.2; the surface energy is untested."}, "notes": ["The cut breaks 18.5 Ca–O (2.32 to 2.56 Å) bonds per nm², for the two new faces together.", "The slab is bare and stoichiometric. A learned potential (PET-OMat) chose its cut and starting positions, from which r²SCAN relaxed it, with its middle held. A reconstruction may have been missed.", "The values leave out spin–orbit coupling.", "The remaining notes are on the crystal's structure and ground state.", "In a wide-gap oxide of Ti, V, Nb, Ta, Mo or W, the gap in r²SCAN is typically 0 to 15% below the measured edge of absorption, by our tests."], "structure": {"cell": {"a": 3.902, "b": 26.639, "c": 5.546}, "sites": [["Ca", "4a", 0, 0.0557, 0], ["Ca", "4a", 0, 0.2164, 0.4353], ["Ta", "4a", 0, 0.34, 0.4627], ["Ta", "4a", 0, 0.4458, 0.9771], ["O", "4a", 0, 0.0443, 0.4724], ["O", "4a", 0, 0.148, 0.9757], ["O", "4a", 0, 0.2864, 0.6836], ["O", "4a", 0, 0.2981, 0.194], ["O", "4a", 0, 0.3906, 0.766], ["O", "4a", 0, 0.4104, 0.2812], ["O", "4a", 0, 0.488, 0.6679]], "relaxed_in": "r²SCAN", "starting_structure": "a guess, made by putting other elements into another crystal's structure, and relaxing or resizing it with learned potentials", "slab": {"atoms": 44, "thickness_A": 26.6, "surface_cell": {"a": 3.9, "b": 5.55, "gamma": 90.0}}}, "values": {"surface_energy_J_per_m2": 0.64, "ionisation_energy_eV": 6.81, "electron_affinity_eV": 3.23, "ionisation_energy_hse06_eV": 7.6, "electron_affinity_hse06_eV": 3.01, "gap_at_face_eV": 3.58, "tensile_surface_stress_averaged_over_directions_N_per_m": 0.2, "outer_atoms_move_out_from_slab_middle_A": {"O": -0.02, "Ca": -0.65}}, "ground_state": {"method": "r²SCAN", "program": "dft", "energy_above_hull_meV_per_atom": 20, "magnetic_order": "none"}, "notes_on_the_results": {"notes": ["The remaining notes are on the crystal's structure and ground state.", "The crystal lies 20 meV per atom above another structure of this formula, one built by analogy with a form of Ca₂Nb₂O₇, in space group P2_1."]}, "run_times": {"this_property": ["The learned potential PET-OMat, first guess at the structure, which DFT may not use (22 atoms): 17 s on 4 vCPUs (AMD EPYC).", "The learned potential PET-OMat, screening and relaxations of candidate slabs, 6 runs: from 8 s (at most 128 atoms) to 13 min (at most 128 atoms, 12 faces) on 16 vCPUs (AMD EPYC), summing to 24 min.", "r²SCAN relaxation in a fixed cell, 8 runs (cell with vacuum): from 10 s (22 atoms, 15 k-points, 7 steps) to 2.2 min (198 atoms, 3 k-points, 9 steps) on 16 vCPUs (AMD EPYC), summing to 7.3 min.", "r²SCAN single point, 6 runs (22 atoms): from 21 s (48 k-points) to 76 s (52 k-points) on 4 vCPUs, summing to 3.3 min.", "r²SCAN single point, 11 runs: from 14 s (66 atoms, 3 k-points, cell with vacuum) to 11 min (110 atoms, 56 k-points, cell with vacuum) on 16 vCPUs (AMD EPYC), summing to 20 min.", "r²SCAN single point with band energies, 4 runs (cell with vacuum): from 64 s (44 atoms, 24 k-points, bands at 33 k-points) to 6.1 min (198 atoms, 4 k-points, bands at 13 k-points) on 16 vCPUs (AMD EPYC), summing to 12 min.", "r²SCAN single point with band energies (22 atoms, 36 k-points, bands at 1 k-point): 13 s on 4 vCPUs (AMD EPYC).", "HSE06 single point with band energies (22 atoms, 36 k-points, bands at 2 k-points): 33 s on 16 vCPUs (AMD EPYC).", "HSE06 single point, 2 runs (cell with vacuum): 26 s (22 atoms, 12 k-points) and 88 s (66 atoms, 3 k-points) on 16 vCPUs (AMD EPYC).", "Together these used 18 vCPU-hours.", "These runs were for 5 cuts of its faces together."]}}